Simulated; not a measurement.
{"formula": "Cs2PbS2", "space_group": "P2_1/c", "property": "orbital make-up of the electronic states", "method": {"name": "r²SCAN+rVV10, with Löwdin's projections of the states", "program": "our DFT code", "known_error": "In our tests on 61 crystals, our DFT code and VASP agreed within 0.05 eV on a centre and 1 point on a share nine times in ten, but another choice of orbitals often changes a share by 10 to 60% of itself, and typically moves a centre by 0.1 eV, or by 0.3 for an early metal's d and 0.7 for a metal's p."}, "notes": ["Our DFT code projects the states on free atoms' orbitals, made orthogonal by Löwdin's method, and our own script averages over energy, so counts and shares are approximate.", "A shell's centre is the mean energy of the middle 80% of its filled states, over all its element's atoms, and its marks are the means around their 10% and 90% points. Its count includes its share of the bonds, so a formally empty shell has one too.", "Energies are from the valence-band top, and states are counted down to −17 eV. A shell may have gaps between its marks, so its centre is a mean and needn't be a level. Weight in a distant band can pull a mark far out, and the centre too.", "The shares of the highest filled and the lowest empty state are means over any states that are degenerate with them. Those within 0.3 eV can differ, since a flatter band nearby can outweigh that state.", "The rest of the states lies in shells that aren't named, such as most elements' outer s, or in no orbital, as between the atoms. Most metals' empty p shells aren't projected on, so their neighbours' counts and shares take in part of that weight.", "The empty d shell of Cs isn't projected on, so the other atoms' shares take in part of that weight.", "These states are calculated without spin–orbit coupling, which would split Cs 5p and Pb 6p.", "The remaining notes are on the crystal's structure and ground state.", "The gap in r²SCAN+rVV10 is typically 20 to 30% too narrow, by our tests.", "With spin–orbit coupling a gap in r²SCAN+rVV10 is usually too narrow, so it needn't be nearer the real one than the gap without."], "caution": "The crystal's structure or ground state is in some doubt; see the notes after the results.", "values": {"filled_shells": {"Cs 5p": {"electrons_per_atom": 5.9, "centre_eV": -8.48, "lower_mark_eV": -9.0, "upper_mark_eV": -8.1}, "Pb 6s": {"electrons_per_atom": 1.8, "centre_eV": -7.24, "lower_mark_eV": -11.3, "upper_mark_eV": -2.5}, "Pb 6p": {"electrons_per_atom": 1.9, "centre_eV": null, "lower_mark_eV": null, "upper_mark_eV": -0.9}, "S 3p": {"electrons_per_atom": 5.0, "centre_eV": -1.37, "lower_mark_eV": -3.6, "upper_mark_eV": -0.5}}, "shares_within_0.3_eV_of_the_valence_band_top_percent": {"S 3p": 74, "Pb 6p": 11, "Pb 6s": 11, "the rest": 5}, "shares_within_0.3_eV_of_the_conduction_band_bottom_percent": {"Pb 6p": 55, "S 3p": 13, "Pb 6s": 2, "the rest": 29}, "shares_of_the_highest_filled_state_percent": {"S 3p": 72, "Pb 6s": 14, "Pb 6p": 10, "the rest": 4}, "shares_of_the_lowest_empty_state_percent": {"Pb 6p": 59, "S 3p": 11, "the rest": 30}}, "structure": {"cell": {"a": 10.095, "b": 8.684, "c": 8.986, "beta": 107.46}, "sites": [["Cs", "4e", 0.0566, 0.2137, 0.0326], ["Cs", "4e", 0.3162, 0.6459, 0.9748], ["Pb", "4e", 0.3563, 0.1274, 0.8843], ["S", "4e", 0.1391, 0.5454, 0.2526], ["S", "4e", 0.432, 0.4874, 0.6776]], "relaxed_in": "r²SCAN+rVV10", "starting_structure": "a calculated one from the Alexandria database"}, "ground_state": {"method": "r²SCAN+rVV10", "program": "our DFT code", "energy_above_hull_meV_per_atom": 4, "magnetic_order": "none"}, "notes_on_the_results": {"notes": ["Part of Pb 6p lies far down, among the s bands, which pull its lower mark down to −11.3 eV, and can pull its centre too, which comes out at −3.22 eV, so neither is given as a value.", "The highest energy at which Cs 5p holds most of the states is −8.07 eV, and the next band begins 0.50 eV above that.", "The remaining notes are on the crystal's structure and ground state.", "The crystal's relaxation moved far from the starting structure."]}, "run_times": {"this_property": ["Our DFT code, r²SCAN+rVV10 single point with density of states (20 atoms, 3×3×3 k-mesh, 294-point k-mesh for the density of states): 56 s on 16 vCPUs (AMD EPYC)."]}}